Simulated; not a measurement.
{"formula": "TlAcCl", "space_group": "R-3m", "property": "refractive index and optical absorption", "method": {"name": "r²SCAN+rVV10 by independent particles, moved to HSE06's gap, without excitons, local fields, phonons or spin–orbit coupling", "program": "dft", "known_error": "In our tests on 54 crystals with direct gaps over 1.2 eV, it missed the refractive index measured below the gap by 3% on average, while Abbe numbers were about a quarter too high, and absorption near the edge was often only half the measured."}, "notes": ["If p, d or f levels of Tl form a band edge, spin–orbit coupling mixes them, which can brighten a weak or forbidden transition, though not one that parity forbids.", "The onsets share the error of HSE06's gap. In our tests on ten halides of Tl or Pb, HSE06 without spin–orbit coupling missed the measured gap by 0.3 eV on average, either way.", "In our tests on five halides of Tl or Pb, HSE06's gap with the coupling was 0.4 to 1.0 eV narrower than the measured one.", "Coordinates of k are in the reciprocal axes of the conventional cell.", "The remaining notes are on the crystal's structure and ground state.", "Without spin–orbit coupling, the gap in r²SCAN+rVV10 of a halide of Tl or Pb is typically about 10% too narrow.", "With spin–orbit coupling a gap in r²SCAN+rVV10 is usually too narrow, so it needn't be nearer the real one than the gap without."], "caution": "Some of these results are doubtful; see the notes after them.", "structure": {"cell": {"a": 4.852, "c": 27.343}, "sites": [["Tl", "6c", 0, 0, 0.1463], ["Ac", "6c", 0, 0, 0.4163], ["Cl", "6c", 0, 0, 0.3]], "relaxed_in": "r²SCAN+rVV10", "starting_structure": "a calculated one from the Alexandria database"}, "values": {"refractive_index_at_long_wavelengths": 3.72, "electronic_permittivity": 13.9, "refractive_index_at_589_nm": 4.64, "refractive_index_at_589_nm_by_polarisation": {"across c": 4.67, "along c": 4.63}, "birefringence_at_long_wavelengths": 0.539, "birefringence_at_589_nm": 0.047, "abbe_number": null, "onset_of_direct_absorption_at_1_per_μm_eV": 1.19, "onset_above_band_gap_eV": 0.17, "onset_of_direct_absorption_at_10_per_μm_eV": 1.56, "direct_absorption_at_589_nm_per_μm": 54, "efficiency_of_an_ideal_solar_cell_0.5_μm_thick_by_direct_absorption_percent": 27.6}, "ground_state": {"method": "r²SCAN+rVV10", "program": "dft", "energy_above_hull_meV_per_atom": 48, "magnetic_order": "none"}, "notes_on_the_results": {"notes": ["Every transition is moved up by 0.26 eV, which makes the least direct gap 1.08 eV, as in HSE06. The band gap in HSE06 is 1.03 eV, and without phonons nothing is absorbed between the two.", "The transition across r²SCAN+rVV10's least direct gap, at the zone-boundary point k = (0, 0, 1.5), is weak: its Kane energy 2|p|²/m is 0.10 eV, as a mean over polarisations (0.00 across c and 0.30 along c). The first transition at that point whose mean Kane energy is 1 eV or more lies 0.11 eV higher.", "The polarisations' onsets lie close together: their spread, from where one reaches 1 per μm to where all do, is 0.04 eV.", "Up to 8 eV, the mean ε₂, smoothed by 0.1 eV, has a peak of 23 at 2.2 eV.", "Light of 589 nm lies above the direct gap, so the index there is the real part of a complex one, which we haven't tested and which can change fast with the wavelength. The mean index doesn't rise from 656 nm to 486, where it is 5.28 and 3.23, so it has no Abbe number.", "Sunlight (AM1.5G) offers 46.8 mA/cm² above the band gap of 1.03 eV, of which a film 500 nm thick on a mirror, with no reflection at its front, absorbs 40.9 by direct transitions. With only the radiative loss of a perfect absorber with that gap, a film's efficiency would be 27.6%.", "Spin–orbit coupling, which is left out, narrows the least direct gap by 0.30 eV, and may move the onsets by as much. A solar cell's efficiency could be far from this one."]}, "run_times": {"this_property": ["HSE06 single point with band energies (6 atoms, 100 k-points, bands at 4 k-points): 26 s on 16 vCPUs (Intel Xeon).", "r²SCAN+rVV10 single point with independent-particle optics, 2 runs (6 atoms, 242 k-points): 37 s (1 k-point for the optics, 35 empty bands) and 27 min (57 empty bands, k·p interpolation between the k-points) on 4 vCPUs (Intel Xeon).", "Together these used 1.9 vCPU-hours."]}}